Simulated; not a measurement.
{"formula": "Mg5In2Al", "space_group": "I4/mmm", "property": "electric field gradients and quadrupole couplings", "method": {"name": "r²SCAN", "program": "dft", "known_error": "In our tests on 74 crystals, 83 quadrupole couplings of various elements lay typically 10% from the measured ones, and within 25% four times in five, though small ones can be far off."}, "notes": ["Spin–orbit coupling is left out, which can move the gradients at and beside In. In our tests it moved some heavy elements' by next to nothing, and Bi's in Bi₂Se₃ by over half."], "caution": "Some of these results are doubtful; see the notes after them.", "values": {"sites": null}, "structure": {"cell": {"a": 4.471, "c": 17.389}, "sites": [["Mg", "2a", 0, 0, 0], ["Mg", "8g", 0, 0.5, 0.1209], ["In", "4e", 0, 0, 0.2483], ["Al", "2b", 0, 0, 0.5]], "relaxed_in": "r²SCAN", "starting_structure": "a calculated one from the Alexandria database"}, "ground_state": {"method": "r²SCAN", "program": "dft", "energy_above_hull_meV_per_atom": 47, "magnetic_order": "none"}, "notes_on_the_results": {"notes": ["The gradients are for atoms at rest. Vzz is the tensor's principal value of largest size, in 10²¹ V/m², and η its asymmetry. C_Q is the size of eQVzz/h, for ²⁷Al, which has spin 5/2 and Q = +146.6 mb (Stone, IAEA, INDC(NDS)-0833, 2021). A site's number counts its element's sites in the structure's order. None is given as a value, since a gradient at Al didn't settle.", "The gradient at Al didn't settle, since its Vzz of about 0.00 changes by 0.06 on a coarser mesh of k-points.", "Vzz at other sites: Mg1 +0.06, Mg2 +0.15, In −2.40.", "At another element's site that isn't called unsure, a coarser mesh of k-points may change the gradient by up to a quarter, or by 0.04 × 10²¹ V/m² where it is small."]}, "run_times": {"this_property": ["r²SCAN single point with electric field gradients (8 atoms, 2,352 k-points): 5 s on 16 vCPUs (AMD EPYC).", "r²SCAN single point with electric field gradients (8 atoms, 1,125 k-points): 14 s on 4 vCPUs (AMD EPYC).", "Together these used 2.3 vCPU-minutes."]}}